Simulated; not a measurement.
{"formula": "La3CoGaS7", "space_group": "P6_3", "property": "a calculation that gave no result", "of": {"calculation": "an absorption spectrum", "settings": {"gap": "HSE06", "wavelength": 589, "thickness": 500}}, "method": {"name": "an absorption spectrum, for the crystal as relaxed in r²SCAN", "program": "dft"}, "notes": ["The remaining notes are on the crystal's structure and ground state.", "r²SCAN can choose the wrong magnetic order, or give one to a crystal that really has none."], "caution": "The crystal's structure or ground state is in some doubt; see the notes after the results.", "structure": {"cell": {"a": 10.185, "c": 6.088}, "sites": [["La", "6c", 0.143, 0.3736, 0], ["Co", "2a", 0, 0, 0.2938], ["Ga", "2b", "1/3", "2/3", 0.4202], ["S", "2b", "1/3", "2/3", 0.7873], ["S", "6c", 0.0882, 0.2261, 0.553], ["S", "6c", 0.098, 0.5788, 0.2744]], "relaxed_in": "r²SCAN", "starting_structure": "a measured one from the Crystallography Open Database"}, "ground_state": {"method": "r²SCAN", "program": "dft", "energy_above_hull_meV_per_atom": 3, "magnetic_order": "antiferromagnetic", "kind_of_order_is_decided_in_this_method": false}, "notes_on_the_results": {"notes": ["The electrons settled in another state when the spectrum was calculated.", "The remaining notes are on the crystal's structure and ground state.", "The magnetic order is undecided, since the states that were compared may fill their orbitals differently.", "In its magnetic order, a distortion shifts atoms by up to 0.04 Å, which is averaged out in the structure that is given.", "Without a U, the gap in r²SCAN of a compound with moments on an open d shell can be several times too narrow."]}, "run_times": {"this_calculation": ["r²SCAN single point with independent-particle optics (48 atoms, 40 k-points, 366 empty bands, spin-polarised): 1.7 h on 32 vCPUs (AMD EPYC)."]}}